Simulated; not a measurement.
{"property": "core-level binding energies and their shifts (XPS)", "surface": "Si₀.₅Ge₀.₅(100), with OH on each dimer's Si and H on its Ge, on alternate sides of the row", "species": "C4F6 (hexafluorobutadiene), after a reaction on the surface. 1 of its C is bonded to 1 Ge of the surface; 1 of its C is bonded to 1 Si of the surface. It has gone into one of the slab's bonds. Within the slab 1 Ge–Si bond opened.", "structure_from": "r²SCAN+rVV10 in our DFT code relaxed it, after a search with a learned potential. That search was for the whole adsorbate and met this product on the way, so other products may lie lower, and the barrier to it wasn't calculated. In that functional it lies at -1.41 eV from the clean slab and the free adsorbate.", "series": ["Core levels of the products of the adsorption of the fluorocarbons on Si₀.₅Ge₀.₅(100), with OH on each dimer's Si and H on its Ge, on alternate sides of the row, changing the carbon frame", "Core levels of the products of the adsorption of C4F6 on the hydroxylated (100) faces of Si and Ge, changing the share of Ge", "Core levels of the products of the adsorption of C4F6 on Si₀.₅Ge₀.₅(100), changing how the surface is ended"], "slab": "The slab was cut from the bulk crystal, with 7 atomic layers and an H-capped back. The lowest 2 layers and their H are held. The best arrangements from annealing with the learned potential PET-MAD-S were at most 0.01 eV lower in DFT. Here its cell has 28 Si, 28 Ge, 24 H, 4 O, 6 F and 4 C in all, on 1.22 nm², which makes 0.82 of the added species per nm². The alloy is one random arrangement, with each layer half Ge and every dimer Si–Ge, whereas Ge gathers at a real face.", "definition": "A binding energy is the energy that takes one electron out of that atom's core shell, with the other electrons relaxed and the nuclei held, as in the main line of an X-ray photoelectron spectrum (XPS). It counts from the clean face's vacuum level, with the substrate's own lines held where they are on the clean face, as spectra are aligned in practice. A measured spectrum counts from the sample's Fermi level, and so lies several eV lower, so it's the distances between the lines here, the substrate's included, that compare with one. A shift is this line less the other, so that a positive one is a higher binding energy. Its initial-state part is the change in the depth of the shell's Kohn–Sham level without a hole, and its final-state part is the rest, which is negative where the hole is better screened. Satellites, multiplets and vibrations are left out.", "method": "Plane-wave PAW DFT in VASP 6.6.1, in r²SCAN, HSE06 and PBEsol, all on that one structure, with a cutoff of 450 eV, real-space projectors, Gaussian smearing of 0.05 eV, a shifted 2×2 mesh, and the Coulomb kernel cut off across the vacuum. The PAW files are Si_GW, Ge_d, H, O, F and C. Each energy is the difference of two self-consistent total energies, with and without the hole (ΔSCF). The hole is spherical and has no spin, and the rest of the core is frozen. The runs have no spin. The electron leaves the slab. Our own classical correction turns the thin slab, with a hole in every cell, into a thick solid with one hole. It treats the hole as a charge in a layered dielectric (after Komsa and Pasquarello, Phys. Rev. Lett. 110, 095505, 2013), whose permittivity is the slab's own answer to a field in r²SCAN. With a hole the bands' fillings are held, with few or no empty bands, so VASP's warnings of too few bands and of their order are expected. The energy is minimised until a step gains under 3 meV, or for at most 16 steps (twice, if those still gain over 30), in PBEsol from the ground state's orbitals, and then in each other functional from the last one's. That aims at the state which grows out of the ground state, though where the hole pulls an empty level down, electrons can drift into it. Ge's 3d shell is in the valence, so a hole in its 3p shell stands in for one in 3d. HSE06 took one point of that mesh, plus r²SCAN's change from there to the whole mesh. Charges are Bader's, from critic2, and count the hole's own. They're only a rough guide to a shift, since a hole makes its atom's basin swell, and the border between two atoms of one element moves easily. So a species' gain of Bader electrons overstates what the hole draws from the slab, most of all where its atom is bonded to the surface. A bond here is a distance within about 0.4 Å of the sum of two covalent radii.", "scale": "The calculation gives only differences, so each functional is made to match one measured line of each element, which no shift depends on: C 1s at 290.84 eV in CH4 gas (as given by Wang and Chong, 2025); F 1s at 694.31 eV in HF gas (as given by Beach, 1985); Si 2p3/2 at 107.1 eV in SiH4 gas (our estimate from the 107.3 eV that Ozaki et al., 2016 give for Si 2p, which we take for the doublet's centre); Ge 3d5/2 at 36.85 eV in GeH4 gas (our estimate from the unresolved doublet's 36.9 eV in Perry and Jolly, 1973, on a later calibration).", "known_errors": "Our lab check was on bare and ended faces of Si, Ge, diamond and SiC, small organic molecules on Si and Ge, and bare III–V faces. r²SCAN missed 31 measured shifts between two lines of one element in one sample by 0.12 eV on average, or 25% of their mean size (HSE06 by 0.12 eV and PBEsol by 0.14 eV), and by 0.6 at most, and had the right sign in 24 of the 25 of 0.2 eV or more. It missed 6 distances between lines of unlike elements by 0.17 eV on average, or 0.06% (HSE06 by 0.16 eV and PBEsol by 0.24 eV), and by 0.3 at most. In a change of those from one species or surface to another it missed by 0.23 eV, or 25% of the changes' mean size. That met our own marks. It had no case like this one, with such a species on this sort of substrate, so these values' errors may be larger. On the molecules by which we chose the PAW files, r²SCAN's shifts differed on average from those of all-electron PySCF, whose whole core relaxes, by 0.05 eV for C (1%; 10 molecules; 0.03 eV in the final-state part alone), 0.03 eV for F (3%; 8 molecules; 0.01 eV in the final-state part alone), 0.18 eV for Si (7%; 6 molecules; 0.11 eV in the final-state part alone) and 0.04 eV for Ge (1%; 5 molecules; 0.10 eV in the final-state part alone). In tests on a few insulators and semiconductors, a line moved by 0.03 eV on average and 0.16 at most with the holes twice as far apart, at the same coverage (21 holes, in PBEsol); by 0.03 eV on average and 0.10 at most with a thicker slab (9 holes, in PBEsol); by 0.01 eV on average and 0.08 at most with a finer k-mesh (15 holes, in PBEsol); by 0.03 eV on average and 0.13 at most with a cutoff of 600 eV and exact projectors (9 holes, in r²SCAN). Between our thin slabs of one compound, the distance of the substrate's own lines from each other varies by up to about 0.4 eV (0.7 in SrTiO₃). No shift of a surface species from a free molecule was checked against measurements, and such a one also has the error of the face's vacuum level. The lines are for this coverage, and include the field of the species in the other cells. In three PBEsol tests outside metals, a quarter of the coverage moved a line by 0.14 to 0.37 eV, or 14 to 27% of the species' change to the vacuum level. A line also depends on its structure: bonds 0.02 Å shorter moved one molecule's Hf 4f by 0.22 eV.", "substrate": {"about": "Its own lines are of a hole on one atom near the clean slab's middle, which is only 6 Å under its outermost atoms, moved by their initial-state shifts to the mean of that element's atoms there.", "binding_energy_eV": {"Si 2p3/2": {"r²SCAN": 103.64, "HSE06": 103.74, "PBEsol": 103.76}, "Ge 3d5/2": {"r²SCAN": 33.32, "HSE06": 33.42, "PBEsol": 33.37}}, "standard_deviation_of_those_atoms'_levels_in_r²SCAN_eV": {"Si": 0.15, "Ge": 0.1}, "electronic_permittivity_in_the_slab's_middle_in_r²SCAN": 12.3, "change_of_the_vacuum_level_from_the_clean_face's_in_r²SCAN_eV": 0.29}, "lines": [{"line": "C 1s", "atom": "C1", "which_is": "C in C4F6, bonded to 2 F and C, and to Si of the surface", "atoms_like_it_with_itself": 1, "bond_lengths_ang": {"F": [1.39, 1.39], "C": [1.53], "surface Si": [1.98]}, "height_over_the_clean_face's_outermost_heavy_atom_ang": 0.0, "binding_energy_eV": {"r²SCAN": 293.1, "HSE06": 293.33, "PBEsol": 293.03}, "shifts": [{"from": "free C4F6's C bonded to 2 F and C", "eV": {"r²SCAN": -2.99, "HSE06": -2.94, "PBEsol": -2.93}, "initial-state_part_in_r²SCAN_eV": -0.99, "final-state_part_in_r²SCAN_eV": -2.0}], "in_r²SCAN": {"bader_charge_without_and_with_the_hole_e": [0.58, 0.01], "species'_gain_of_bader_electrons_with_the_hole": 0.4, "correction_for_the_hole's_images_already_included_eV": 2.65}}, {"line": "F 1s", "atom": "F2", "which_is": "F in C4F6, bonded to C", "atoms_like_it_with_itself": 3, "bond_lengths_ang": {"C": [1.39]}, "height_over_the_clean_face's_outermost_heavy_atom_ang": 0.3, "binding_energy_eV": {"r²SCAN": 691.26, "HSE06": 691.25, "PBEsol": 691.2}, "shifts": [{"from": "free C4F6's F bonded to C (the mean of 6 such atoms, at 694.42 eV in r²SCAN, which lie from 693.71 to 694.79)", "eV": {"r²SCAN": -3.16, "HSE06": -3.23, "PBEsol": -3.2}, "initial-state_part_in_r²SCAN_eV": -0.99, "final-state_part_in_r²SCAN_eV": -2.17}], "in_r²SCAN": {"bader_charge_without_and_with_the_hole_e": [-0.68, 0.03], "species'_gain_of_bader_electrons_with_the_hole": 0.28, "range_of_the_like_atoms'_initial-state_shifts_from_this_one_eV": [-0.17, 0.02], "correction_for_the_hole's_images_already_included_eV": 2.67}}, {"line": "F 1s", "atom": "F3", "which_is": "F in C4F6, bonded to C", "atoms_like_it_with_itself": 3, "bond_lengths_ang": {"C": [1.31]}, "height_over_the_clean_face's_outermost_heavy_atom_ang": 3.5, "doubt": "Its energy was slow to settle, probably as electrons drifted into a level that the hole pulls down. So every functional's value may include some or all of that transfer, and a measured line may be split, or lie higher. ", "binding_energy_eV": {"r²SCAN": 693.02, "HSE06": 693.05, "PBEsol": 692.99}, "shifts": [{"from": "free C4F6's F bonded to C (the mean of 6 such atoms, at 694.42 eV in r²SCAN, which lie from 693.71 to 694.79)", "eV": {"HSE06": -1.42, "PBEsol": -1.42}, "initial-state_part_in_r²SCAN_eV": -0.13, "final-state_part_in_r²SCAN_eV": -1.27}], "in_r²SCAN": {"bader_charge_without_and_with_the_hole_e": [-0.65, 0.07], "species'_gain_of_bader_electrons_with_the_hole": 0.25, "range_of_the_like_atoms'_initial-state_shifts_from_this_one_eV": [-0.4, 0.07], "correction_for_the_hole's_images_already_included_eV": 3.26}}, {"line": "C 1s", "atom": "C4", "which_is": "C in C4F6, bonded to F and 2 C, and to Ge of the surface", "atoms_like_it_with_itself": 1, "bond_lengths_ang": {"F": [1.41], "C": [1.49, 1.53], "surface Ge": [2.06]}, "height_over_the_clean_face's_outermost_heavy_atom_ang": 0.1, "binding_energy_eV": {"r²SCAN": 291.62, "HSE06": 291.79, "PBEsol": 291.6}, "shifts": [{"from": "free C4F6's C bonded to 2 C and F", "eV": {"r²SCAN": -2.55, "HSE06": -2.54, "PBEsol": -2.49}, "initial-state_part_in_r²SCAN_eV": -0.05, "final-state_part_in_r²SCAN_eV": -2.5}], "in_r²SCAN": {"bader_charge_without_and_with_the_hole_e": [0.35, -0.48], "species'_gain_of_bader_electrons_with_the_hole": 0.5, "correction_for_the_hole's_images_already_included_eV": 2.67}}, {"line": "C 1s", "atom": "C5", "which_is": "C in C4F6, bonded to 2 C and F", "atoms_like_it_with_itself": 1, "bond_lengths_ang": {"C": [1.33, 1.49], "F": [1.36]}, "doubt": "Its energy was slow to settle, probably as electrons drifted into a level that the hole pulls down. So every functional's value may include some or all of that transfer, and a measured line may be split, or lie higher. ", "binding_energy_eV": {"r²SCAN": 292.09, "HSE06": 292.26, "PBEsol": 292.04}, "shifts": [{"from": "free C4F6's C bonded to 2 C and F", "eV": {"r²SCAN": -2.07, "HSE06": -2.06, "PBEsol": -2.05}, "initial-state_part_in_r²SCAN_eV": -0.33, "final-state_part_in_r²SCAN_eV": -1.74}], "in_r²SCAN": {"bader_charge_without_and_with_the_hole_e": [0.77, -0.52], "species'_gain_of_bader_electrons_with_the_hole": 0.31, "correction_for_the_hole's_images_already_included_eV": 2.99}}, {"line": "C 1s", "atom": "C6", "which_is": "C in C4F6, bonded to 2 F and C", "atoms_like_it_with_itself": 1, "bond_lengths_ang": {"F": [1.31, 1.31], "C": [1.33]}, "height_over_the_clean_face's_outermost_heavy_atom_ang": 2.5, "doubt": "Its energy was slow to settle, probably as electrons drifted into a level that the hole pulls down. So every functional's value may include some or all of that transfer, and a measured line may be split, or lie higher. ", "binding_energy_eV": {"r²SCAN": 293.91, "HSE06": 294.1, "PBEsol": 293.8}, "shifts": [{"from": "free C4F6's C bonded to 2 F and C", "eV": {"r²SCAN": -2.19, "HSE06": -2.17, "PBEsol": -2.16}, "initial-state_part_in_r²SCAN_eV": -0.43, "final-state_part_in_r²SCAN_eV": -1.76}], "in_r²SCAN": {"bader_charge_without_and_with_the_hole_e": [1.06, 0.26], "species'_gain_of_bader_electrons_with_the_hole": 0.37, "correction_for_the_hole's_images_already_included_eV": 2.92}}, {"line": "Si 2p3/2", "atom": "Si7", "which_is": "surface Si bonded to O, Si and Ge, and to C of the species", "atoms_like_it_with_itself": 1, "bond_lengths_ang": {"O": [1.65], "Si": [2.35], "Ge": [2.4], "species C": [1.98]}, "height_over_the_clean_face's_outermost_heavy_atom_ang": -1.5, "binding_energy_eV": {"r²SCAN": 104.93, "HSE06": 105.05, "PBEsol": 104.9}, "shifts": [{"from": "the substrate's own line", "eV": {"r²SCAN": 1.29, "HSE06": 1.31, "PBEsol": 1.14}, "initial-state_part_in_r²SCAN_eV": 0.69, "final-state_part_in_r²SCAN_eV": 0.6}], "in_r²SCAN": {"bader_charge_without_and_with_the_hole_e": [1.48, 0.66], "correction_for_the_hole's_images_already_included_eV": 2.42}}, {"line": "Ge 3d5/2", "atom": "Ge8", "which_is": "surface Ge bonded to H and 2 Ge, and to C of the species", "atoms_like_it_with_itself": 1, "bond_lengths_ang": {"H": [1.54], "Ge": [2.42, 2.44], "species C": [2.06]}, "height_over_the_clean_face's_outermost_heavy_atom_ang": -1.5, "binding_energy_eV": {"r²SCAN": 33.95, "HSE06": 34.06, "PBEsol": 33.94}, "shifts": [{"from": "the substrate's own line", "eV": {"r²SCAN": 0.63, "HSE06": 0.64, "PBEsol": 0.57}, "initial-state_part_in_r²SCAN_eV": 0.32, "final-state_part_in_r²SCAN_eV": 0.31}], "in_r²SCAN": {"bader_charge_without_and_with_the_hole_e": [0.59, 0.39], "correction_for_the_hole's_images_already_included_eV": 2.45}}], "agreement_of_the_functionals": {"shifts_whose_sign_they_agree_on": 8, "shifts_whose_sign_they_disagree_on": 0, "their_mean_span": "0.06 eV, or 3% of the shifts' mean size"}, "clean_face's_top_atoms'_binding_energies_in_r²SCAN_eV": ["Si bonded to O and 3 Ge, 1.5 Å deep: 104.56", "Ge bonded to H, 2 Ge and Si, 1.5 Å deep: 33.49", "Si bonded to O, Si and 2 Ge, 1.6 Å deep: 104.53", "Si bonded to O, 2 Si and Ge, 1.6 Å deep: 104.51", "Ge bonded to H, 2 Si and Ge, 1.6 Å deep: 33.48", "Ge bonded to H and 3 Si, 1.6 Å deep: 33.52", "Ge bonded to Si and 3 Ge, 2.7 Å deep: 33.27"], "structure": {"about": "In Å, with z along the outward normal. The atoms with lines are numbered, and the rest of the species and the slab's nearest atoms follow.", "cell_ang": [[11.067, 0.0, 0.0], [0.0, 11.067, 0.0], [0.0, 0.0, 25.0]], "atoms": ["C1 0.00 0.00 0.00", "F2 1.10 0.81 0.23", "F3 1.71 -2.40 3.49", "C4 0.54 -1.43 0.07", "C5 1.32 -1.65 1.32", "C6 0.91 -2.18 2.47", "Si7 -1.04 0.76 -1.50", "Ge8 1.66 -2.13 -1.51", "F -0.81 0.17 1.11", "F -0.61 -2.24 0.12", "F 2.62 -1.28 1.25", "F -0.32 -2.57 2.73", "H 2.63 -3.08 -0.78", "O -1.99 1.88 -0.76", "H 3.67 0.43 0.55", "H -0.97 -4.36 0.53", "H -2.40 1.64 0.08", "Si 0.35 2.05 -2.89", "Ge -2.42 -0.78 -2.73", "Ge 0.17 -3.50 -2.83", "Ge 3.02 -0.59 -2.84", "H 1.72 3.41 -0.20", "O -1.31 -5.02 -0.09", "Si -1.66 -4.46 -1.60", "O 4.34 0.84 -0.01", "Ge 2.15 2.99 -1.61", "H -3.81 -2.38 -0.13", "Ge -3.39 -2.70 -1.58", "Si 3.88 1.24 -1.54"]}, "run_times": ["the ground state of a slab in VASP, in PBEsol and then r²SCAN, with its answer to a field (94 atoms): 936 s on 16 vCPUs (Intel Xeon).", "the ground state of a slab in VASP, in PBEsol and then r²SCAN and then HSE06 (94 atoms): 1,160 s on 16 vCPUs (AMD EPYC).", "a core hole of a slab in VASP, in PBEsol and then r²SCAN, 8 runs (94 atoms): 426 to 827 s each on 16 vCPUs (AMD EPYC, Intel Xeon).", "a core hole of a slab in VASP, in PBEsol and then r²SCAN and then HSE06, 8 runs (94 atoms): 910 to 1,374 s each on 16 vCPUs (AMD EPYC, Intel Xeon)."]}